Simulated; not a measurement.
{"formula": "ZnNiCoF6", "space_group": "P-31c", "property": "lattice thermal conductivity", "of": {"temperature_K": 300}, "method": {"name": "the phonons' Boltzmann equation with three-phonon, four-phonon and isotope scattering but none by spins, and wave-like tunnelling between branches, on forces from r²SCAN+U", "program": "The DFT code, phono3py 4.13 and FourPhonon 1.3, with our own scripts for the force constants", "known_error": "In our test of r²SCAN near 300 K on 44 crystals that are bonded in three dimensions, it lay typically 13% above single crystals' measured values and 50% above polycrystals', and one in ten was off by a factor of 2. None of those was a metal or a magnet, or held hydrogen."}, "notes": ["The crystal is taken as perfectly ordered, and any mixing of its elements on one kind of site, as in a solid solution, would usually lower the conductivity, and greatly if their masses differ widely.", "The conductivity is a mean over directions, for the perfect lattice as it is at 0 K, whether or not that survives to this temperature.", "The force constants were fitted to the forces in 78 randomly displaced supercells, with Born charges found by perturbation theory with PBEsol+U, on the crystal as relaxed in that, with a U of 3.32 eV on Co and 6.2 eV on Ni.", "The forces are those of the ferrimagnetic state that was calculated, at 0 K. Heat that the spins carry is left out, and so is their scattering of phonons. That scattering would lower the lattice's part, above all where the spins are disordered. In our test at 300 K, MnF₂, MnO and MnTe, and NiO and Fe₂O₃ with a U, came out at 0.7 to 1.4 times their measured conductivities, but Cr₂O₃ at 3.4 times.", "The strongest bonds set the cubic forces' share, which says little of a loosely held atom.", "The carriers' medians are weighted by the heat that each mode carries, and that of the free path needn't be the product of the other two. These medians follow whichever modes still carry the heat, so more scattering can raise them.", "Branches are counted from the lowest at each wavevector.", "The phonons' mesh has 405 wavevectors, and a listed mode's share of the heat is that of all its equivalent wavevectors together. The modes nearest Γ also stand for the longer waves that the mesh misses, so their shares, and those of the lowest frequencies, depend on the mesh.", "Tunnelling between branches is in the conductivity, and is left out of the shares of the heat and of the medians.", "The heat capacity and the diffusivity too are the vibrations' alone.", "Wavevectors q are in the reciprocal axes of the conventional cell.", "The remaining notes are on the crystal's structure and ground state.", "In our tests on five chlorides and bromides, the gap in r²SCAN with a U was up to 1.5 eV too narrow. We have tested no fluoride, whose gap may be several eV too narrow.", "r²SCAN+U can choose the wrong magnetic order, or give one to a crystal that really has none."], "structure": {"cell": {"a": 5.154, "c": 8.751}, "sites": [["Zn", "2c", "1/3", "2/3", 0.25], ["Ni", "2b", 0, 0, 0], ["Co", "2d", "2/3", "1/3", 0.25], ["F", "12i", -0.0026, 0.3284, 0.6273]], "relaxed_in": "r²SCAN+U (U = 2.4 eV on Ni and 2.3 eV on Co)", "starting_structure": "a calculated one from the Alexandria database"}, "values": {"conductivity_W_per_m_K": 7.4, "conductivity_by_axis_W_per_m_K": {"a": 7.6, "b": 7.6, "c": 7.1}, "isotopically_pure_conductivity_W_per_m_K": 7.5, "conductivity_in_100_nm_grains_W_per_m_K": 5.3, "conductivity_by_axis_within_one_100_nm_grain_W_per_m_K": {"a": 5.5, "b": 5.5, "c": 5.1}, "frequency_below_which_heat_is_carried_in_100_nm_grains_cm-1": {"50%": 88, "90%": 215}, "percent_of_heat_by_the_lowest_three_branches_in_100_nm_grains": 53, "lattice_thermal_diffusivity_mm2_per_s": 2.3, "isochoric_heat_capacity_MJ_per_m3_K": 3.16, "heat_carriers": {"median_free_path_nm": 25, "median_speed_km_per_s": 2.9, "median_lifetime_ps": 8.0, "percent_of_heat_capacity_that_carries_half_the_heat": 1.2}, "frequency_below_which_heat_is_carried_cm-1": {"50%": 68, "90%": 189}, "percent_of_heat_by_frequency_cm-1": {"0 to 25": 4, "25 to 50": 31, "50 to 75": 20, "75 to 100": 15, "100 to 125": 5, "125 to 150": 7, "150 to 175": 5, "175 to 200": 3, "200 to 225": 2, "225 to 250": 2, "over 250": 4}, "percent_of_heat_by_branch": {"1": 26, "2": 17, "3": 22, "4": 3, "5": 3, "6": 2, "7 to 54": 27}, "modes_that_carry_the_most_heat": [{"branch": 3, "at": "q = (1/9, 0, 0)", "equivalent_wavevectors": 6, "frequency_cm-1": 50, "speed_km_per_s": 5.9, "lifetime_ps": 24, "percent_of_heat": 6.7}, {"branch": 1, "at": "q = (1/9, 0, 1/5)", "equivalent_wavevectors": 12, "frequency_cm-1": 28, "speed_km_per_s": 2.6, "lifetime_ps": 62, "percent_of_heat": 5.6}, {"branch": 3, "at": "q = (1/9, 0, 1/5)", "equivalent_wavevectors": 12, "frequency_cm-1": 67, "speed_km_per_s": 5.7, "lifetime_ps": 10, "percent_of_heat": 4.5}, {"branch": 1, "at": "q = (1/9, 0, 0)", "equivalent_wavevectors": 6, "frequency_cm-1": 24, "speed_km_per_s": 2.9, "lifetime_ps": 64, "percent_of_heat": 4.5}, {"branch": 3, "at": "q = (0, 0, 1/5)", "equivalent_wavevectors": 2, "frequency_cm-1": 38, "speed_km_per_s": 4.9, "lifetime_ps": 48, "percent_of_heat": 3.1}, {"branch": 2, "at": "q = (1/9, 0, 1/5)", "equivalent_wavevectors": 12, "frequency_cm-1": 36, "speed_km_per_s": 3.2, "lifetime_ps": 22, "percent_of_heat": 3.0}, {"branch": 2, "at": "q = (1/9, 0, 0)", "equivalent_wavevectors": 6, "frequency_cm-1": 29, "speed_km_per_s": 3.4, "lifetime_ps": 28, "percent_of_heat": 2.6}, {"branch": 1, "at": "q = (1/9, 0, 2/5)", "equivalent_wavevectors": 12, "frequency_cm-1": 46, "speed_km_per_s": 3.1, "lifetime_ps": 22, "percent_of_heat": 2.2}], "heat_capacity_weighted_anharmonic_linewidth_percent_of_frequency": 2.3, "cubic_forces_at_classical_thermal_displacements_percent_of_harmonic": 21, "four_phonon_percent_of_heat_carrying_phonons_scattering": 6, "tunnelling_percent_of_conductivity": 8}, "ground_state": {"method": "r²SCAN+U", "program": "dft", "energy_above_hull_meV_per_atom": 36, "magnetic_order": "ferrimagnetic"}, "notes_on_the_results": {"notes": ["The conductivity would be 6% higher without four-phonon scattering, and unchanged in the relaxation-time approximation.", "Our own correction for the longest sound waves, which phono3py's mesh samples poorly, gives 13% of the conductivity.", "The grains' walls are taken to scatter every phonon. The conductivity in grains includes 0.57 W/(m K) of tunnelling, which was calculated again with the walls' scattering added to the modes' widths. The values by axis within one grain include tunnelling.", "Tunnelling isn't calculated again for the mean values without four-phonon scattering and with one isotope of each element, but is held at 0.57 W/(m K).", "By the fitted force constants, the lowest optical mode at Γ is 82 cm⁻¹, moving the atoms mostly along c, with 47% of its kinetic energy on Zn, 39% on Co and 15% on F; and the lowest mode of the waves that double the cell, at A, is 65 cm⁻¹, moving the atoms mostly perpendicular to c, with 38% of its kinetic energy on F, 24% on Zn, 20% on Co and 18% on Ni. A mode can be low because its atoms are heavy, so these shares needn't show which atom is held most loosely.", "A separate calculation of its harmonic spectrum, by frozen waves, found no imaginary mode at its own wavevectors."]}, "run_times": {"this_property": ["Drawing of randomly displaced supercells: 2 s on 4 vCPUs (AMD EPYC).", "r²SCAN+U single point, 82 runs (spin-polarised): from 13 s (54 atoms, 6 k-points) to 73 s (90 atoms, 2×2×2 k-mesh) on 16 vCPUs (AMD EPYC), summing to 50 min.", "PBEsol+U single point, 5 runs (18 atoms, spin-polarised): from 8 s (48 k-points) to 27 s (320 k-points) on 4 vCPUs (AMD EPYC), summing to 61 s.", "PBEsol+U search for the lowest filling of the orbitals, 2 runs (18 atoms, 18 k-points, spin-polarised, light settings): 8 to 24 s each on 4 vCPUs (AMD EPYC).", "PBEsol+U relaxation (18 atoms, 48 k-points, spin-polarised, 5 steps): 20 s on 4 vCPUs (AMD EPYC).", "PBEsol+U single point with band energies, 2 runs (18 atoms, 320 k-points, spin-polarised): 10 s (bands at 3 k-points) and 11 s (bands at 51 k-points) on 16 vCPUs (AMD EPYC).", "PBEsol+U DFPT permittivity and Born charges with their ground state (18 atoms, 48 k-points, further k-points of its own for the field's response, spin-polarised): 54 s on 16 vCPUs (AMD EPYC).", "phono3py and FourPhonon, phonon Boltzmann transport with three-phonon scattering and randomly sampled four-phonon processes, after a fit of force constants to given forces (18 atoms, 405 three-phonon q-points): 4.7 min on 16 vCPUs (AMD EPYC).", "Together these used 15 vCPU-hours."]}}